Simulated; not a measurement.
{"formula": "Sc2S3", "space_group": "C2/c", "property": "Bader charges", "method": {"name": "r²SCAN, with Bader's analysis of the density", "program": "our DFT code", "known_error": "In our tests on over 100 crystals, our DFT code's and VASP's mean charges of an element differed by 0.01 e in the median, and by about 0.3 e at most, in perchlorates, where our DFT code's match a calculation with all the electrons."}, "notes": ["A Bader charge is not an oxidation state: in a salt it's usually smaller, and in an alloy it also counts how the atoms share the space.", "Our own script averages the atoms' charges, and gives any maximum of the density on a bond between two like atoms of a non-metal or metalloid to those atoms.", "The remaining notes are on the crystal's structure and ground state.", "The gap in r²SCAN is typically 20 to 30% too narrow, by our tests."], "caution": "The crystal's structure or ground state is in some doubt; see the notes after the results.", "structure": {"cell": {"a": 6.487, "b": 10.964, "c": 6.362, "beta": 109.91}, "sites": [["Sc", "4e", 0, 0.2435, 0.25], ["Sc", "4e", 0, 0.588, 0.25], ["S", "4c", 0.25, 0.25, 0], ["S", "8f", 0.2307, 0.4117, 0.5001]], "relaxed_in": "r²SCAN", "starting_structure": "a calculated one from the Alexandria database"}, "values": {"mean_charges_e": {"Sc": 1.88, "S": -1.25}, "mean_basin_volumes_Å3": {"Sc": 10.0, "S": 28.8}}, "ground_state": {"method": "r²SCAN", "program": "our DFT code", "energy_above_hull_meV_per_atom": 29, "magnetic_order": "none"}, "notes_on_the_results": {"notes": ["The remaining notes are on the crystal's structure and ground state.", "The crystal lies 29 meV per atom above another structure of this formula, one from the Materials Project in space group Fddd."]}, "run_times": {"this_property": ["Our DFT code, r²SCAN single point with Bader charges (10 atoms, 192 k-points): 14 s on 4 vCPUs (AMD EPYC)."]}}